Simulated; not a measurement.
{"formula": "Ca3Mg2Ga", "space_group": "Cmmm", "property": "relaxed structure and formation energy", "method": {"name": "r²SCAN", "program": "dft", "known_error": "On alloys and other crystals with few anions or none in our tests, it missed measured formation enthalpies by 0.05 eV per atom and volumes by 1.5% on average. Its competing phases and elements may have used any of our builds. Put on one zero, their energies agreed within 0.13 meV per atom in nine of ten, but about one magnetic run in fifty ended in another state."}, "notes": ["A learned potential took the relaxation's first steps, and DFT finished it. No distortion of lower symmetry was looked for, except any that an order of spins or orbitals brings, so the crystal may be unstable against one.", "The hull is built from a list of measured and predicted phases of these elements, in the same method. Most of those were relaxed by a learned potential and then loosely by DFT, which in a few left the potential's cell as it was.", "The states at the Fermi level are averaged over about 0.1 eV.", "A label such as Ca1 counts that element's sites, in the structure's order.", "The formation energy is relative to fcc Ca, hcp Mg and α-Ga.", "Our list of phases has no other structure of this formula, so none was compared."], "structure": {"cell": {"a": 5.363, "b": 16.226, "c": 7.861}, "sites": [["Ca", "4k", 0, 0, 0.2624], ["Ca", "8n", 0, 0.3267, 0.2751], ["Mg", "2b", 0.5, 0, 0], ["Mg", "2c", 0.5, 0, 0.5], ["Mg", "4i", 0, 0.1656, 0], ["Ga", "4j", 0, 0.1552, 0.5]], "relaxed_in": "r²SCAN", "before_relaxation": {"source": "a calculated one from the Alexandria database", "space_group": "Cmmm", "cell": {"a": 5.313, "b": 16.057, "c": 8.047}, "sites": [["Ca", "4k", 0, 0, 0.2621], ["Ca", "8n", 0, 0.3277, 0.2745], ["Mg", "2b", 0.5, 0, 0], ["Mg", "2c", 0.5, 0, 0.5], ["Mg", "4i", 0, 0.166, 0], ["Ga", "4j", 0, 0.1565, 0.5]]}}, "values": {"formation_energy_eV_per_atom": -0.22, "energy_above_hull_meV_per_atom": 49, "cohesive_energy_eV_per_atom": 2.3, "band_gap_eV": 0.0, "states_at_fermi_level_per_eV_per_atom": 0.61, "unenhanced_sommerfeld_coefficient_mJ_per_K2_per_mol_of_atoms": 1.44, "density_g_per_cm3": 2.32, "volume_Å3_per_atom": 28.5, "magnetic_order": "none", "dimensions_of_bonding": 3, "is_polar": false, "nearest_neighbours_Å": {"Ca–Ga": 3.13, "Ca–Mg": 3.27}, "neighbours": {"Ca1": "2 Ga at 3.13 Å, 6 Mg (2 at 3.27, 2 at 3.38 and 2 at 3.39 Å) and 5 Ca (1 at 3.73 and 4 at 3.89 Å)", "Ca2": "3 Ga (2 at 3.23 and 1 at 3.30 Å), 5 Mg at 3.32 to 3.55 Å and 5 Ca (1 at 3.54, 2 at 3.66 and 2 at 3.89 Å)", "Mg1": "8 Ca (4 at 3.38 and 4 at 3.55 Å)", "Mg2": "8 Ca (4 at 3.27 and 4 at 3.32 Å)", "Mg3": "8 Ca (4 at 3.39 and 4 at 3.45 Å)", "Ga": "8 Ca (2 at 3.13, 4 at 3.23 and 2 at 3.30 Å)"}, "shortest_distances_of_other_pairs_Å": {"Mg–Ga": 3.68, "Mg–Mg": 3.8}, "lowest_mixture_of_other_formulas": [{"formula": "CaMg2", "space_group": "P6_3/mmc", "share_of_atoms": 0.5, "formation_energy_eV_per_atom": -0.131, "structure_is_from": "the Materials Project"}, {"formula": "Ca28Ga11", "space_group": "Imm2", "share_of_atoms": 0.361, "formation_energy_eV_per_atom": -0.362, "structure_is_from": "the Materials Project"}, {"formula": "Ca8Ga7", "space_group": "P2_13", "share_of_atoms": 0.139, "formation_energy_eV_per_atom": -0.519, "structure_is_by_analogy": true}], "energy_above_that_mixture_meV_per_atom": 49}, "notes_on_the_results": {"notes": ["The relaxed crystal is itself among the listed phases, one from Alexandria.", "No lower state came from starting with parallel or opposed spins. The first, coarse run had moments, which died in the relaxation."]}, "run_times": {"relaxation_and_ground_state": ["The learned potential PET-MAD, first guess at the structure, which DFT may not use (12 atoms): 12 s on 4 vCPUs (AMD EPYC).", "r²SCAN single point, 3 runs (12 atoms): from 14 s (120 k-points, light settings) to 24 s (24 k-points, spin-polarised) on 4 vCPUs (AMD EPYC), summing to 56 s.", "r²SCAN single point, 8 runs: from 8 s (12 atoms, 270 k-points) to 17 s (24 atoms, 80 k-points, spin-polarised, light settings) on 16 vCPUs, summing to 96 s.", "r²SCAN relaxation, 2 runs (12 atoms, 144 k-points, spin-polarised, 5 steps): 26 to 29 s each on 16 vCPUs (AMD EPYC).", "r²SCAN single point with band energies (12 atoms, 144 k-points, bands at 116 k-points): 16 s on 16 vCPUs (AMD EPYC).", "Together these used 49 vCPU-minutes."]}}